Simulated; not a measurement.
{"formula": "K2Te", "space_group": "Fm-3m", "property": "an insulator's band gap by Slater's half-occupation idea, a semilocal stand-in for GW", "method": {"name": "the DFT-1/2 method, starting from the crystal as relaxed in r²SCAN+rVV10", "program": "VASP 6.6.1; Quantum ESPRESSO 7.5 for the free atoms' tabulated potentials", "run_in": "PBEsol-1/2", "in_general": "Ferreira, Marques and Teles's method (2008) adds to PBEsol the change in an atom's potential on losing half an electron, cut off to give the widest gap. It is self-consistent, without spin–orbit coupling. Against Tran and Blaha's measured gaps (2017), ours average 0.3 eV too wide for 32 semiconductors (at worst 1.0), and too narrow for five wide-gap oxides (0.5), seven wide-gap halides (1.0), and copper(I) oxide and halides (0.9). Quantum ESPRESSO's atomic code gives that change in the potential, and VASP the levels. Our own scripts trim the change, add it to the PAW data, choose the shells and radii, and find the band edges.", "caveats": ["Its base functional and its rule for d shells were kept here partly because the alternatives overshot measured gaps further, and this crystal may have been among those compared."]}, "structure": {"cell": {"a": 8.12}, "sites": [["K", "8c", 0.25, 0.25, 0.25], ["Te", "4a", 0, 0, 0]], "relaxed_in": "r²SCAN+rVV10", "starting_structure": "a measured one from the Crystallography Open Database"}, "values": {"band_gap_in_PBEsol-1/2_in_eV": 3.84, "excess_of_the_least_direct_gap_over_the_band_gap_in_PBEsol-1/2_in_eV": 0.06}, "notes_on_the_results": {"notes": ["Band gap in PBEsol-1/2, by VASP, on the structure that r²SCAN+rVV10 gave: 3.84 eV, indirect, from X to Γ. The least direct gap is 3.90 eV, at Γ.", "In plain PBEsol, the valence top's projection on the atoms' orbitals is 89% Te p. Half an electron was taken from Te 5p.", "The radius was scanned on a coarser k-mesh, where plain PBEsol gives a gap of 2.14 eV. With Te 5p's potential cut off at 2.12, 2.47 and 2.90 Å, the gap is 3.47, 3.84 and 3.84 eV, so 2.90 Å was taken, though that is the largest radius that was tried.", "With the correction, the projection is 92% Te p at the valence top, and 82% K s and 18% Te s at the conduction bottom. Only 53% of the bottom projects on the atoms' orbitals, so much of it lies outside their spheres, which those shares don't show.", "Band gap in r²SCAN+rVV10 itself, by our DFT code in the ground state: 2.54 eV, indirect, from L to Γ."]}, "run_times": {"this_calculation": ["VASP, PBEsol-1/2 ground state and band-edge search, with the coarser runs that choose the correction (3 atoms, 4×4×4 k-mesh): 33 s on 16 vCPUs (AMD EPYC)."]}}